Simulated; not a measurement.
{"property": "capture of carriers at a defect's level", "host": "wurtzite GaN", "formula": "GaN", "space_group": "P6_3mc", "defect": "O on a site of N next to a vacancy of N", "symbol": "O_N–v_N", "level": "(+2/+1)", "series": ["Capture at the levels of O_N–v_N in wurtzite GaN", "Capture at the (+2/+1) level of O_N in wurtzite GaN, alone and with a neighbouring defect", "Capture at the (+2/+1) level of v_N in wurtzite GaN, alone and with a neighbouring defect"], "method": "Every value is calculated by DFT, and not measured, in our plane-wave PAW DFT code. Each is under its method's name: the screened hybrid HSE06; DD-r²SCAN, which is r²SCAN with a share of 1/ε∞ = 0.184 of unscreened exact exchange; the middle-range hybrid HISS; or plain r²SCAN, whose gap is too narrow. The cell has 156 sites, on r²SCAN's lattice, with one mean-value k-point and smooth cutoffs centred on 510 eV (HSE06 and HISS) and 540 eV (DD-r²SCAN and r²SCAN). Each charge's start came from a search of many sites, shapes and spins in r²SCAN and HSE06, on an earlier build. HSE06 relaxed those starts. To find two states that a downhill path joins, one charge's structure is then given the other charge and relaxed. Each method relaxed both states at those spins, and followed each along the line through the minima, with closed shells kept unpolarised. Lower electronic states were searched for at both minima's structures, and not at the other points. The points take a looser SCF tolerance than the default, which moved a test's energy by under 0.2 meV. Where the carrier leaves its orbital on the defect, the difference of the two curves is extended as a straight line. Levels have Kumagai and Oba's correction (Phys. Rev. B 89, 195205), and count from that method's own band edges. The ions beyond the cell are added, as a second vibration that a point charge displaces, to the relaxation energies, Huang–Rhys factors, light, barriers and cross-sections. Cross-sections follow Alkauskas, Yan and Van de Walle (Phys. Rev. B 90, 075202), on each method's anharmonic curves. All take HSE06's electron–phonon coupling with the bands within 26 meV of the edge, uncorrected for the cell's charge, and a point charge's Sommerfeld factor at HSE06's harmonic mean mass. That analysis is by our own code. There is no spin–orbit coupling, dispersion term, vibrational entropy or narrowing of the gap by vibrations.", "lab_check": {"result": "This kind missed most of the marks that were set before it was compared with measurements. Only its levels passed. The figures are HSE06's, mostly for Si, Ge and GaN, and no gate oxide or silicon nitride was checked.", "levels": "Passed in HSE06 and DD-r²SCAN, and missed in the other two. 55 of 57 were found, and missed by 0.13 eV on average (10% of the gap), and by up to 0.67. DD-r²SCAN's missed by 0.13, HISS's by 0.18 and r²SCAN's by 0.28. Differences within a host missed by 0.14 eV, which is 90% of their mean size, though those over 0.2 eV had the right sign in 93% of pairs. The only three in oxides (Ga₂O₃ and ZnO) were all about 0.4 eV too shallow (34 to 71% of their depth). HSE06's gaps of GaN and AlN are 8% too narrow, and the other hybrids' 5 to 16% too wide. Oxides' gaps may be further off.", "relaxation_energies": "Missed. 20 were too large by 0.17 eV on average (53% of the measured mean), as an offset and not a factor, and the other hybrids' were larger still. In GaN about 0.07 eV of that comes from how the measured ones are defined. Changes within a host were good to 28%, and those over 0.1 eV had the right sign in 96% of pairs. Ten phonon energies were 37% too low, largely as they leave out the ions beyond the cell.", "light": "Missed. All 16 energies were too low, by 0.45 eV on average (17%; DD-r²SCAN's missed by 12% and HISS's by 11%) and by up to 1.3 in ZnO, though changes over 0.2 eV within a host all had the right sign. Ten widths in GaN were within 11% on average, but their order was unreliable.", "cross_sections": "Missed badly. 30 of 44 got a value. The 16 that release under three times their relaxation energy were off by a median factor of 10, and by up to 10⁵. The other 14 were off by a median factor of about 6,000, and by up to 10¹⁰ or more, nearly all too low, as were all 7 at attractive centres.", "barriers": "Missed. The cross-sections' own had a value for only 11, which missed by 0.02 eV on average, or as much as their size. Of the 16 classical barriers on the curves, 8 were under 0.1 eV, and the rest were 0.12 to 2.3 eV. So a high barrier or a small cross-section here doesn't show that the real capture is slow."}, "known_error": "A random sample, of 69 levels of 25 defects, was repeated in HSE06 in a cell about twice as large, at one k-point. In gaps over 2 eV the levels moved by 0.3% of the gap on average, the relaxation energies by 1.5% of their mean and the barriers by 5% of theirs. In narrower gaps those were 1.3%, 7% and 27%, the last mostly in a few cases. Cross-sections typically moved under twofold, but at worst by over 10⁵ (in Ge). By the later, fuller set of those repeats, about one in nine distances between the minima, and one in seven Huang–Rhys factors, moved by 10% or more. Searching 26 crossings in all coordinates changed their barriers by about 20% of their mean, and lowered 5 by over 0.1 eV. In a small cell, VASP's HSE06 repeated 172 sums of the two relaxation energies to 0.3% of their mean in the wider gaps, and to 0.5% in the narrower. In one more it ended in another electronic state, and was 55% higher. A barrier that rests on an extended curve is rough. Searching 61 defects again, with three times the random moves, found a lower state at 7 of their 183 stable charges (4%).", "definitions": "Q is the mass-weighted distance along the straight line from the higher charge's minimum (x = 0) to the lower's (x = 1). A charge's relaxation energy is its energy at the other's structure above its own minimum. Its phonon energy is from the cell's curvature along Q about that minimum, and its Huang–Rhys factor counts the phonons in its relaxation. A barrier on the curves is the least classical energy at which the two states meet, with the carrier at its band's edge. Tunnelling or a crossing off the line can make a real activation energy far lower, and a repulsive centre's field adds to it. Marcus's is (released − λ)²/4λ, for the mean relaxation energy λ, where the two are within twofold. A capture is inverted if it releases more than the final charge's relaxation energy. Light's energies are vertical ones, between the level and that band's edge. They're given where they lie in the gap and both charges keep the carrier on the defect, and don't show that it glows. A width is at half height, for a Gaussian. It takes one vibration along the line for all those in the cell, and so is narrower than they would give wherever soft and stiff ones both take part. A cross-section is for direct capture by many phonons alone, into one final structure, and is the coefficient over √(3kT/m), with the density-of-states mass. It leaves out capture through excited or hydrogen-like states, other vibrations, Auger capture and light, so a real one can be far larger. The carrier is taken to be in its band, though many oxides trap holes by themselves. A host's atom between the sites, with an empty site beside it, has sometimes just swung aside by about 1 Å, with its bonds whole. A small v is a vacancy.", "notes_with_values_in_HSE06_unless_they_name_another_method": ["Some of these results are doubtful; see the notes after them."], "band_gap_eV": {"HSE06": 3.21, "DD-r²SCAN": 3.69, "HISS": 4.06, "r²SCAN": 2.36}, "level_above_valence_band_eV": {"HSE06": 2.45, "DD-r²SCAN": 2.64, "HISS": 2.95, "r²SCAN": 1.8}, "distance_between_the_minima_u½Å": {"HSE06": 2.78, "DD-r²SCAN": 2.83, "HISS": 2.8, "r²SCAN": 2.81}, "longest_move_of_an_atom_Å": {"HSE06": 0.18, "DD-r²SCAN": 0.18, "HISS": 0.19, "r²SCAN": 0.18}, "part_of_each_relaxation_energy_from_ions_beyond_the_cell_eV": 0.14, "states": [{"charge": 2, "net_spin_μB": 0, "structure_in_HSE06": "One O lies on a 4-fold site of N, with 4 Ga at 2.02 to 2.07 Å. A 4-fold site of N is empty, 3.16 Å from the O.", "relaxation_energy_eV": {"HSE06": 0.78, "DD-r²SCAN": 0.8, "HISS": 0.85, "r²SCAN": 0.73}, "phonon_energy_meV": {"HSE06": 26, "DD-r²SCAN": 26, "HISS": 28, "r²SCAN": 25}, "Huang_Rhys_factor": {"HSE06": 26.0, "DD-r²SCAN": 27.0, "HISS": 27.0, "r²SCAN": 25.0}}, {"charge": 1, "net_spin_μB": 1, "structure_in_HSE06": "One O lies on a 4-fold site of N, with 4 Ga at 1.97 to 2.10 Å. A 4-fold site of N is empty, 3.34 Å from the O.", "relaxation_energy_eV": {"HSE06": 0.7, "DD-r²SCAN": 0.75, "HISS": 0.79, "r²SCAN": 0.65}, "phonon_energy_meV": {"HSE06": 26, "DD-r²SCAN": 26, "HISS": 28, "r²SCAN": 25}, "Huang_Rhys_factor": {"HSE06": 23.0, "DD-r²SCAN": 24.0, "HISS": 25.0, "r²SCAN": 22.0}}], "electron_capture": {"reaction": "O_N–v_N(+2) + e⁻ → O_N–v_N(+1)", "centre": "attractive", "energy_released_eV": {"HSE06": 0.76, "DD-r²SCAN": 1.05, "HISS": 1.1, "r²SCAN": 0.56}, "barrier_rests_on_an_extended_curve_in": "HSE06, DD-r²SCAN and HISS", "barrier_on_the_curves_eV": {"HSE06": 0.0, "DD-r²SCAN": 0.04, "HISS": 0.04, "r²SCAN": 0.0}, "Marcus's_barrier_eV": {"HSE06": 0.0, "DD-r²SCAN": 0.02, "HISS": 0.02, "r²SCAN": 0.01}, "emitted_light_eV": {"HSE06": 0.06, "DD-r²SCAN": 0.3, "HISS": 0.31}, "absorbed_light_that_frees_the_carrier_eV": {"HSE06": 1.54, "DD-r²SCAN": 1.85, "HISS": 1.96, "r²SCAN": 1.3}, "direct_multiphonon_cross_section_at_300_K_cm²": {"HSE06": 6.8e-14, "DD-r²SCAN": 2.8e-14, "HISS": 2.6e-14, "r²SCAN": 6.3e-14}, "its_range_among_the_hybrids_in_decades": 0.4, "in_HSE06": {"coupling_eV_per_u½Å": 0.021, "coupling_taken_at": "O_N–v_N(+1)", "Sommerfeld_factor_at_300_K": 15.0, "coefficient_at_300_K_cm³_per_s": 1.8e-06, "cross_section_cm²": {"150 K": 1.5e-13, "450 K": 4.1e-14}, "its_activation_energy_near_300_K_eV": -0.03}}, "hole_capture": {"reaction": "O_N–v_N(+1) + h⁺ → O_N–v_N(+2)", "centre": "repulsive", "energy_released_eV": {"HSE06": 2.45, "DD-r²SCAN": 2.64, "HISS": 2.95, "r²SCAN": 1.8}, "Marcus's_barrier_eV": {"HSE06": 0.99, "DD-r²SCAN": 1.13, "HISS": 1.38, "r²SCAN": 0.45}, "emitted_light_eV": {"HSE06": 1.67, "DD-r²SCAN": 1.84, "HISS": 2.1, "r²SCAN": 1.07}, "its_width_at_0_K_eV": {"HSE06": 0.41, "DD-r²SCAN": 0.41, "HISS": 0.43, "r²SCAN": 0.39}, "absorbed_light_that_frees_the_carrier_eV": {"HSE06": 3.15, "DD-r²SCAN": 3.39, "HISS": 3.75}, "doubts_on_the_cross_section": "In HSE06 the capture releases over three times its relaxation energy, where one vibration gives far too little, and other routes usually take over.", "direct_multiphonon_cross_section_at_300_K_cm²": {"HSE06": "under 1e-24", "DD-r²SCAN": "under 1e-24", "HISS": "under 1e-24", "r²SCAN": 1e-22}, "in_HSE06": {"coupling_eV_per_u½Å": 0.0033, "coupling_taken_at": "O_N–v_N(+2)", "Sommerfeld_factor_at_300_K": 0.0056}}, "agreement_between_methods": {"the_level_lies": {"in the gap's upper half": "HSE06, DD-r²SCAN, HISS and r²SCAN"}, "the_lower_barrier_on_the_curves_is": {"the electron's": "HSE06, DD-r²SCAN, HISS and r²SCAN"}, "the_electron's_capture_is": {"inverted": "HSE06, DD-r²SCAN and HISS", "not inverted": "r²SCAN"}, "the_hole's_capture_is": {"inverted": "HSE06, DD-r²SCAN, HISS and r²SCAN"}, "range_of_λ_among_the_hybrids_as_percent_of_its_mean": 11}, "atoms_in_HSE06": {"orbital_that_takes_the_carrier": "By Löwdin's projections at x = 0.5 and one k-point, which can make like atoms differ, it has 22% on Ga1 (mostly s), 14% on Ga6 (mostly p), 13% on Ga5 (mostly p) and 5% on O1 (mostly p), and 5% on the half of the atoms that is furthest from the defect.", "bonds_and_near_distances_that_change_most_Å_from_+2_to_+1": ["Ga6–Ga5 3.366 → 3.067", "Ga2–Ga1 3.136 → 2.917", "Ga2–Ga5 3.294 → 3.163", "Ga7–O1 2.067 → 1.974", "Ga1–O1 2.029 → 2.102", "Ga6–N3 1.908 → 1.967", "Ga5–N4 1.907 → 1.966", "Ga2–N2 1.927 → 1.984", "Ga1–N1 1.922 → 1.959"], "shortest_distances_between_a_vacancy's_neighbours_Å": ["Ga–Ga 3.14 → 2.92 (3.18 in the perfect crystal)", "Ga–Ga 3.15 → 3.12 (3.18 in the perfect crystal)", "Ga–Ga 3.15 → 3.12 (3.18 in the perfect crystal)", "Ga–Ga 3.37 → 3.07 (3.18 in the perfect crystal)", "Ga–Ga 3.29 → 3.16 (3.18 in the perfect crystal)", "Ga–Ga 3.29 → 3.16 (3.18 in the perfect crystal)"], "columns": "atom | place at x = 0, in Å from the defect's middle | move to x = 1, in Å | moments at x = 0 and 1, in μB | Bader charges likewise", "nearest_atoms": ["O1 | 0.00 0.92 -1.29 | 0.00 0.13 -0.12 | 0.00 0.07 | -1.36 -1.37", "Ga1 | 0.00 -0.97 -0.55 | 0.00 0.12 0.02 | 0.00 0.20 | 1.15 1.07", "Ga2 | 0.00 0.95 1.92 | 0.00 -0.07 -0.11 | 0.00 0.07 | 1.37 1.33", "Ga3 | -1.66 1.88 -0.66 | 0.01 0.01 -0.01 | 0.00 0.01 | 1.73 1.72", "Ga4 | 1.66 1.88 -0.66 | -0.01 0.01 -0.01 | 0.00 0.01 | 1.73 1.72", "Ga5 | -1.68 -1.88 1.95 | 0.15 -0.01 0.03 | 0.00 0.13 | 1.45 1.28", "Ga6 | 1.68 -1.88 1.95 | -0.15 -0.01 0.03 | 0.00 0.14 | 1.45 1.27", "Ga7 | 0.00 0.92 -3.35 | -0.01 0.03 -0.03 | 0.00 0.01 | 1.72 1.73", "N1 | -1.57 -1.81 -1.27 | 0.02 0.01 0.00 | 0.00 0.02 | -1.66 -1.67", "N2 | 0.00 0.91 3.85 | 0.00 -0.02 -0.05 | 0.00 0.00 | -1.66 -1.66", "N3 | 3.18 -0.91 1.28 | -0.07 -0.02 0.02 | 0.00 0.00 | -1.67 -1.67", "N4 | -3.18 -0.91 1.28 | 0.07 -0.02 0.02 | 0.00 0.00 | -1.67 -1.67"]}, "curves_in_HSE06": {"columns": "x | Q in u½Å | the cell's energy in eV above its own minimum, of O_N–v_N(+2) | of O_N–v_N(+1). Brackets mark a point that the curve leaves out, as one charge's electrons are changing their state there or before it, and a dash one that wasn't obtained.", "points": ["-2.06 | -5.71 | 2.593 | –", "-1.50 | -4.17 | 1.396 | –", "-0.98 | -2.72 | 0.598 | –", "-0.47 | -1.31 | 0.139 | (0.954)", "0.00 | 0.00 | 0.000 | 0.557", "0.25 | 0.70 | 0.039 | 0.329", "0.50 | 1.39 | 0.158 | 0.151", "0.75 | 2.09 | 0.356 | 0.039", "1.00 | 2.78 | 0.633 | 0.000", "1.48 | 4.11 | 1.380 | 0.149", "1.95 | 5.43 | 2.404 | 0.610", "2.43 | 6.75 | 3.709 | 1.409", "2.92 | 8.12 | 5.328 | 2.611"]}, "host_crystal": {"primitive_cell_Å": ["3.1839 0.0000 0.0000", "-1.5920 2.7574 0.0000", "0.0000 0.0000 5.1846"], "supercell_matrix": [[3, -1, 1], [-2, -3, 2], [1, -2, -2]], "nearest_image_Å": 12.6, "means_over_directions_in_r²SCAN": {"optical_permittivity": 5.43, "static_permittivity": 9.95, "mean_longitudinal_optical_phonon_meV": 91}, "masses_of_one_band_and_valley_in_HSE06": {"electron": {"density_of_states": 0.2, "harmonic_mean": 0.2}, "hole": {"density_of_states": 1.4, "harmonic_mean": 0.51}}}, "notes_on_the_results": {"notes_with_values_in_HSE06_unless_they_name_another_method": ["This O_N–v_N(+2) lies 0.04 eV above the lowest that was found at that charge. The level between the two charges' lowest states is at 2.49 eV from the valence band's edge.", "In the search for starts this pair at +2 lay above its separated parts at every Fermi level, so there it isn't bound, and would last only while they can't move."]}, "run_times": ["HSE06 relaxation and search for lower electronic states in our DFT code, 3 runs (155 atoms): 20 to 22 s each on one H100.", "HSE06 in our DFT code: both charges' relaxations, the points of both curves, and the searches for lower electronic states (155 atoms): 154 s on one H100.", "HSE06 relaxation of the perfect supercell, and band edges in the primitive cell, in our DFT code (156 atoms): 16 s on one H200.", "HSE06 electron–phonon couplings with the band edges in our DFT code (155 atoms): 138 s on one H100.", "DD-r²SCAN in our DFT code: both charges' relaxations, the points of both curves, and the searches for lower electronic states (155 atoms): 195 s on one H100.", "DD-r²SCAN relaxation of the perfect supercell, and band edges in the primitive cell, in our DFT code (156 atoms): 14 s on one H200.", "HISS in our DFT code: both charges' relaxations, the points of both curves, and the searches for lower electronic states (155 atoms): 210 s on one H100.", "HISS relaxation of the perfect supercell, and band edges in the primitive cell, in our DFT code (156 atoms): 27 s on one H200.", "r²SCAN in our DFT code: both charges' relaxations, the points of both curves, and the searches for lower electronic states (155 atoms): 755 s on 32 vCPUs (AMD EPYC 9755).", "r²SCAN relaxation of the perfect supercell, and band edges in the primitive cell, in our DFT code (156 atoms): 72 s on 32 vCPUs (Intel Xeon)."]}